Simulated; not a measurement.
{"material": "Sb(0001) on RhSi(110) (FeSi structure)", "family": "metal films on silicides and a germanide", "design": {"metal": "Sb(0001)", "substrate": "RhSi(110)"}, "interface": "Sb(0001) on RhSi(110) (FeSi structure)", "metal_structure": "α-arsenic", "model": "A clean film on a clean face, at 0 K. It is strained to a common cell with at least six of its atoms to a layer, and never to a smaller one or a multiple of that, even where the two lattices match, so it usually meets the face at many different sites. The work of adhesion is the work to part them, or twice the metal's surface energy if that is less. The contact angle follows from it by the Young–Dupré equation.", "method": "r²SCAN+rVV10 with PAW at 450 eV, in the DFT code. The learned potential PET-MAD searched for the face's reconstruction and the film's placing, and DFT relaxed the lowest that it found, with the ceramic's lower half held and the film's outer layers rigid. There is no dipole correction. Each material's crystal and surface energy, and an insulator's band edges, were calculated once beforehand, and aren't among this design's timed runs.", "check_against_measurements": {"summary": "No measurement of wetting was found for these crystals, so the values are unchecked. On insulating oxides and halides, the same method's changes were 0.73 J/m² off, against 0.84 for predicting none.", "properties": {}}, "warnings": ["To fit the cell, the film is strained by over 7% in one direction, far more than a thick film would hold. The work to part is that strained film's, while the metal's surface energy, which sets the contact angle and caps the work of adhesion, is the unstrained one."], "work_of_adhesion_J_per_m2": 0.6, "work_to_part_J_per_m2": 0.95, "work_to_part_before_sides_relax_J_per_m2": 1.44, "work_to_part_by_PET_MAD_J_per_m2": 0.62, "given_back_as_sides_relax_J_per_m2": {"film": 0.37, "ceramic": 0.12}, "contact_angle_degrees": 0, "metal_surface_energy_J_per_m2": 0.3, "ceramic_surface_energy_mean_of_both_faces_J_per_m2": 1.93, "first_layer_above_highest_ceramic_atom_angstrom": 1.89, "first_layer_to_nearest_ceramic_atom": {"Sb–Si": {"least_angstrom": 2.61, "mean_angstrom": 2.89, "film_atoms": 8, "film_atoms_near_the_least": 5, "near_means_within_angstrom": 0.35}, "Sb–Rh": {"least_angstrom": 2.66, "mean_angstrom": 2.96, "film_atoms": 8, "film_atoms_near_the_least": 6, "near_means_within_angstrom": 0.35}}, "in_the_top_angstrom_of_a_cell_of_the_bare_face": "2 Si and 1 Rh", "area_angstrom2": 123.5, "film_principal_strains": [0.0387, -0.0837], "angle_as_laid_between_film_shortest_in_plane_bond_and_face_shortest_repeat_degrees": 11.4, "k_mesh": [3, 2, 1], "crystals": ["RhSi is indexed in P213, with a = 4.672 Å, as DFT relaxed it. It started from the Materials Project's entry mp-1483, which PET-MAD relaxed first.", "Sb is indexed in R-3m, with a = 4.328 Å, c = 11.344 Å, as DFT relaxed it. It started from the Crystallography Open Database's entry 9009655, which PET-MAD relaxed first."], "structure_relaxed_by_PET_MAD": {"cell_angstrom": [[-6.608, 4.672, 0.0], [-6.608, -14.017, 0.0], [0.0, 0.0, 31.643]], "elements": ["Si", "Si", "Si", "Si", "Si", "Si", "Si", "Si", "Rh", "Rh", "Rh", "Rh", "Rh", "Rh", "Rh", "Rh", "Rh", "Rh", "Rh", "Rh", "Si", "Si", "Si", "Si", "Rh", "Rh", "Rh", "Rh", "Si", "Si", "Si", "Si", "Si", "Si", "Si", "Si", "Si", "Si", "Si", "Si", "Rh", "Rh", "Rh", "Rh", "Rh", "Rh", "Rh", "Rh", "Rh", "Rh", "Rh", "Rh", "Si", "Si", "Si", "Si", "Rh", "Rh", "Rh", "Rh", "Si", "Si", "Si", "Si", "Si", "Si", "Si", "Si", "Si", "Si", "Si", "Si", "Rh", "Rh", "Rh", "Rh", "Rh", "Rh", "Rh", "Rh", "Rh", "Rh", "Rh", "Rh", "Si", "Si", "Si", "Si", "Rh", "Rh", "Rh", "Rh", "Si", "Si", "Si", "Si", "Sb", "Sb", "Sb", "Sb", "Sb", "Sb", "Sb", "Sb", "Sb", "Sb", "Sb", "Sb", "Sb", "Sb", "Sb", "Sb", "Sb", "Sb", "Sb", "Sb", "Sb", "Sb", "Sb", "Sb", "Sb", "Sb", "Sb", "Sb", "Sb", "Sb", "Sb", "Sb", "Sb", "Sb", "Sb", "Sb", "Sb", "Sb", "Sb", "Sb", "Sb", "Sb", "Sb", "Sb", "Sb", "Sb", "Sb", "Sb"], "positions_angstrom": [[-8.374, -6.336, 5.5], [-8.374, -1.664, 5.5], [-8.374, -11.009, 5.5], [-1.767, -1.664, 5.5], [-10.993, -5.357, 6.058], [-4.385, -5.357, 6.058], [-10.993, -10.029, 6.058], [-4.385, -0.684, 6.058], [-8.96, -8.683, 6.05], [-8.96, -4.011, 6.05], [-2.353, 0.662, 6.05], [-2.353, -4.011, 6.05], [-11.499, -7.642, 6.742], [-4.891, -7.642, 6.742], [-4.891, 1.703, 6.742], [-4.891, -2.97, 6.742], [-6.622, -5.39, 6.918], [-6.622, -0.717, 6.918], [-6.622, -10.062, 6.918], [-6.622, 3.955, 6.918], [-7.163, -7.778, 7.457], [-7.163, -3.106, 7.457], [-7.163, -12.451, 7.457], [-7.163, 1.567, 7.457], [-9.216, -6.316, 7.741], [-9.216, -1.643, 7.741], [-9.216, -10.988, 7.741], [-2.608, -1.643, 7.741], [-9.912, -8.626, 8.247], [-9.912, -3.954, 8.247], [-3.304, 0.719, 8.247], [-3.304, -3.954, 8.247], [-11.595, -6.289, 8.676], [-4.988, -6.289, 8.676], [-4.988, 3.056, 8.676], [-4.988, -1.616, 8.676], [-7.646, -5.423, 9.295], [-7.646, -0.751, 9.295], [-7.646, -10.096, 9.295], [-1.038, -0.751, 9.295], [-12.257, -8.705, 9.315], [-5.649, -8.705, 9.315], [-5.649, 0.64, 9.315], [-5.649, -4.033, 9.315], [-8.26, -7.722, 9.936], [-8.26, -3.05, 9.936], [-8.26, -12.395, 9.936], [-1.652, -3.05, 9.936], [-9.932, -5.397, 10.313], [-3.314, -5.393, 10.335], [-9.932, -10.064, 10.324], [-3.318, -0.716, 10.332], [-10.528, -7.762, 10.93], [-3.913, -7.766, 10.94], [-3.924, 1.584, 10.915], [-3.919, -3.094, 10.93], [-5.946, -11.018, 10.966], [-5.929, -6.363, 10.926], [-5.943, 2.99, 10.943], [-5.931, -1.687, 10.932], [-6.572, -8.634, 11.548], [-6.59, -3.94, 11.546], [-6.593, -13.308, 11.548], [-6.601, 0.716, 11.55], [-8.279, -6.268, 11.977], [-8.299, -1.615, 12.021], [-8.271, -10.934, 11.98], [-1.688, -1.605, 11.996], [-10.976, -5.466, 12.736], [-4.394, -5.431, 12.755], [-11.0, -10.135, 12.724], [-4.42, -0.756, 12.736], [-8.958, -8.662, 12.562], [-9.006, -4.025, 12.592], [-2.345, 0.727, 12.558], [-2.376, -3.964, 12.594], [-11.564, -7.712, 13.304], [-4.948, -7.695, 13.298], [-4.969, 1.625, 13.287], [-4.985, -3.017, 13.309], [-6.663, -5.279, 13.495], [-6.694, -0.636, 13.516], [-6.626, -9.983, 13.595], [-6.668, 4.014, 13.537], [-7.185, -7.646, 13.984], [-7.163, -3.006, 14.267], [-7.228, -12.348, 14.096], [-7.202, 1.641, 14.216], [-9.172, -6.452, 14.388], [-9.24, -1.75, 14.314], [-9.219, -11.044, 14.368], [-2.643, -1.666, 14.327], [-9.957, -8.727, 14.766], [-9.852, -4.028, 14.822], [-3.341, 0.692, 14.7], [-3.37, -3.924, 14.739], [-7.017, -3.016, 17.041], [-10.216, -0.89, 16.776], [-12.098, -4.811, 16.02], [-12.418, -9.098, 16.016], [-12.987, -12.859, 16.886], [-15.07, -2.008, 16.918], [-15.459, -6.255, 16.996], [-16.248, -10.573, 16.931], [-9.134, -4.382, 18.437], [-12.435, -2.698, 17.951], [-12.632, -6.984, 17.98], [-13.775, -10.58, 18.391], [-7.85, -0.696, 18.498], [-9.852, -8.626, 18.518], [-17.092, -8.224, 18.427], [-11.165, 1.39, 18.488], [-5.547, -0.546, 20.851], [-8.851, 1.79, 20.851], [-9.677, -2.298, 20.851], [-10.503, -6.387, 20.851], [-11.329, -10.475, 20.851], [-12.981, 0.038, 20.851], [-13.807, -4.05, 20.851], [-14.633, -8.139, 20.851], [-7.199, -2.493, 22.362], [-10.503, -0.157, 22.362], [-11.329, -4.245, 22.362], [-12.155, -8.333, 22.362], [-12.981, -12.422, 22.362], [-14.633, -1.909, 22.362], [-15.459, -5.997, 22.362], [-16.285, -10.086, 22.362], [-8.851, -4.44, 24.633], [-12.155, -2.104, 24.633], [-12.981, -6.192, 24.633], [-13.807, -10.28, 24.633], [-8.025, -0.351, 24.633], [-9.677, -8.528, 24.633], [-17.111, -7.944, 24.633], [-11.329, 1.985, 24.633], [-5.547, -0.546, 26.143], [-8.851, 1.79, 26.143], [-9.677, -2.298, 26.143], [-10.503, -6.387, 26.143], [-11.329, -10.475, 26.143], [-12.981, 0.038, 26.143], [-13.807, -4.05, 26.143], [-14.633, -8.139, 26.143]]}, "structure_relaxed_by_DFT": {"cell_angstrom": [[-6.608, 4.672, 0.0], [-6.608, -14.017, 0.0], [0.0, 0.0, 31.643]], "elements": ["Si", "Si", "Si", "Si", "Si", "Si", "Si", "Si", "Rh", "Rh", "Rh", "Rh", "Rh", "Rh", "Rh", "Rh", "Rh", "Rh", "Rh", "Rh", "Si", "Si", "Si", "Si", "Rh", "Rh", "Rh", "Rh", "Si", "Si", "Si", "Si", "Si", "Si", "Si", "Si", "Si", "Si", "Si", "Si", "Rh", "Rh", "Rh", "Rh", "Rh", "Rh", "Rh", "Rh", "Rh", "Rh", "Rh", "Rh", "Si", "Si", "Si", "Si", "Rh", "Rh", "Rh", "Rh", "Si", "Si", "Si", "Si", "Si", "Si", "Si", "Si", "Si", "Si", "Si", "Si", "Rh", "Rh", "Rh", "Rh", "Rh", "Rh", "Rh", "Rh", "Rh", "Rh", "Rh", "Rh", "Si", "Si", "Si", "Si", "Rh", "Rh", "Rh", "Rh", "Si", "Si", "Si", "Si", "Sb", "Sb", "Sb", "Sb", "Sb", "Sb", "Sb", "Sb", "Sb", "Sb", "Sb", "Sb", "Sb", "Sb", "Sb", "Sb", "Sb", "Sb", "Sb", "Sb", "Sb", "Sb", "Sb", "Sb", "Sb", "Sb", "Sb", "Sb", "Sb", "Sb", "Sb", "Sb", "Sb", "Sb", "Sb", "Sb", "Sb", "Sb", "Sb", "Sb", "Sb", "Sb", "Sb", "Sb", "Sb", "Sb", "Sb", "Sb"], "positions_angstrom": [[-8.374, -6.336, 5.5], [-8.374, -1.664, 5.5], [-8.374, -11.009, 5.5], [-1.767, -1.664, 5.5], [-10.993, -5.357, 6.058], [-4.385, -5.357, 6.058], [-10.993, -10.029, 6.058], [-4.385, -0.684, 6.058], [-8.96, -8.683, 6.05], [-8.96, -4.011, 6.05], [-2.353, 0.662, 6.05], [-2.353, -4.011, 6.05], [-11.499, -7.642, 6.742], [-4.891, -7.642, 6.742], [-4.891, 1.703, 6.742], [-4.891, -2.97, 6.742], [-6.622, -5.39, 6.918], [-6.622, -0.717, 6.918], [-6.622, -10.062, 6.918], [-6.622, 3.955, 6.918], [-7.163, -7.778, 7.457], [-7.163, -3.106, 7.457], [-7.163, -12.451, 7.457], [-7.163, 1.567, 7.457], [-9.216, -6.316, 7.741], [-9.216, -1.643, 7.741], [-9.216, -10.988, 7.741], [-2.608, -1.643, 7.741], [-9.912, -8.626, 8.247], [-9.912, -3.954, 8.247], [-3.304, 0.719, 8.247], [-3.304, -3.954, 8.247], [-11.595, -6.289, 8.676], [-4.988, -6.289, 8.676], [-4.988, 3.056, 8.676], [-4.988, -1.616, 8.676], [-7.646, -5.423, 9.295], [-7.646, -0.751, 9.295], [-7.646, -10.096, 9.295], [-1.038, -0.751, 9.295], [-12.257, -8.705, 9.315], [-5.649, -8.705, 9.315], [-5.649, 0.64, 9.315], [-5.649, -4.033, 9.315], [-8.26, -7.722, 9.936], [-8.26, -3.05, 9.936], [-8.26, -12.395, 9.936], [-1.652, -3.05, 9.936], [-9.93, -5.407, 10.334], [-3.318, -5.396, 10.348], [-9.93, -10.069, 10.342], [-3.322, -0.719, 10.346], [-10.53, -7.767, 10.934], [-3.916, -7.767, 10.939], [-3.924, 1.582, 10.923], [-3.92, -3.089, 10.935], [-5.956, -11.003, 10.942], [-5.94, -6.354, 10.92], [-5.954, 2.998, 10.93], [-5.95, -1.68, 10.924], [-6.591, -8.63, 11.549], [-6.602, -3.952, 11.55], [-6.591, -13.294, 11.55], [-6.595, 0.716, 11.558], [-8.27, -6.282, 11.992], [-8.286, -1.616, 12.01], [-8.274, -10.936, 11.988], [-1.687, -1.61, 11.993], [-10.969, -5.467, 12.7], [-4.386, -5.434, 12.714], [-10.989, -10.147, 12.692], [-4.413, -0.758, 12.711], [-8.939, -8.639, 12.57], [-8.981, -4.005, 12.58], [-2.323, 0.739, 12.554], [-2.352, -3.952, 12.583], [-11.574, -7.721, 13.248], [-4.946, -7.705, 13.27], [-4.976, 1.607, 13.25], [-4.98, -3.022, 13.265], [-6.651, -5.278, 13.509], [-6.695, -0.634, 13.525], [-6.614, -9.967, 13.6], [-6.663, 4.017, 13.532], [-7.169, -7.63, 14.009], [-7.152, -2.996, 14.27], [-7.213, -12.324, 14.1], [-7.188, 1.649, 14.254], [-9.173, -6.46, 14.388], [-9.251, -1.751, 14.293], [-9.217, -11.044, 14.347], [-2.644, -1.658, 14.31], [-9.99, -8.728, 14.749], [-9.866, -4.03, 14.777], [-3.365, 0.701, 14.691], [-3.379, -3.91, 14.709], [-7.06, -3.085, 17.04], [-10.261, -0.874, 16.721], [-12.078, -4.79, 15.982], [-12.403, -9.074, 15.959], [-12.939, -12.861, 16.801], [-15.044, -2.047, 16.929], [-15.421, -6.264, 16.972], [-16.241, -10.574, 16.911], [-9.138, -4.45, 18.503], [-12.413, -2.732, 17.954], [-12.55, -6.983, 17.955], [-13.74, -10.583, 18.317], [-7.862, -0.704, 18.349], [-9.789, -8.676, 18.548], [-17.046, -8.218, 18.38], [-11.186, 1.393, 18.46], [-5.531, -0.552, 20.785], [-8.835, 1.784, 20.785], [-9.661, -2.304, 20.785], [-10.487, -6.393, 20.785], [-11.313, -10.481, 20.785], [-12.965, 0.032, 20.785], [-13.791, -4.056, 20.785], [-14.617, -8.145, 20.785], [-7.183, -2.499, 22.295], [-10.487, -0.163, 22.295], [-11.313, -4.251, 22.295], [-12.139, -8.339, 22.295], [-12.965, -12.428, 22.295], [-14.617, -1.915, 22.295], [-15.443, -6.003, 22.295], [-16.269, -10.092, 22.295], [-8.835, -4.446, 24.566], [-12.139, -2.11, 24.566], [-12.965, -6.198, 24.566], [-13.791, -10.286, 24.566], [-8.009, -0.357, 24.566], [-9.661, -8.534, 24.566], [-17.095, -7.95, 24.566], [-11.313, 1.979, 24.566], [-5.531, -0.552, 26.076], [-8.835, 1.784, 26.076], [-9.661, -2.304, 26.076], [-10.487, -6.393, 26.076], [-11.313, -10.481, 26.076], [-12.965, 0.032, 26.076], [-13.791, -4.056, 26.076], [-14.617, -8.145, 26.076]]}, "work_of_adhesion_is_capped": "The calculated work to part is larger than the metal's own work of cohesion, so the work of adhesion is the latter. The work to part is the interface's, and a margin of under about 0.1 J/m² doesn't settle which would break first.", "run_times": ["search of a film's placings with PET-MAD (144 atoms): 118 s on 16 vCPUs (Intel Xeon).", "r²SCAN+rVV10 relaxation of a slab, 5 runs (48 to 144 atoms): 77 to 383 s each on 16 vCPUs (AMD EPYC, Intel Xeon)."]}